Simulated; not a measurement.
{"formula": "BaCu2", "space_group": "P6/mmm", "property": "relaxed structure and formation energy", "method": {"name": "r²SCAN", "program": "dft", "known_error": "On alloys and other crystals with few anions or none in our tests, it missed measured formation enthalpies by 0.05 eV per atom and volumes by 1.5% on average. Its competing phases and elements may have used any of our builds. Put on one zero, their energies agreed within 0.13 meV per atom in nine of ten, but about one magnetic run in fifty ended in another state."}, "notes": ["A learned potential took the relaxation's first steps, and DFT finished it. No distortion of lower symmetry was looked for, except any that an order of spins or orbitals brings, so the crystal may be unstable against one.", "The hull is built from a list of measured and predicted phases of these elements, in the same method. Most of those were relaxed by a learned potential and then loosely by DFT, which in a few left the potential's cell as it was.", "In our tests the cohesive energies of 22 transition metals missed by 0.4 eV per atom on average, and a compound carries its elements' errors in proportion.", "The states at the Fermi level are averaged over about 0.1 eV.", "The formation energy is relative to bcc Ba and fcc Cu.", "Our list of phases has no other structure of this formula, so none was compared."], "values": {"formation_energy_eV_per_atom": 0.011, "energy_above_hull_meV_per_atom": 42, "cohesive_energy_eV_per_atom": 3.26, "band_gap_eV": 0.0, "states_at_fermi_level_per_eV_per_atom": 0.44, "unenhanced_sommerfeld_coefficient_mJ_per_K2_per_mol_of_atoms": 1.03, "density_g_per_cm3": 5.96, "volume_Å3_per_atom": 24.54, "magnetic_order": "none", "dimensions_of_bonding": 3, "is_polar": false, "nearest_neighbours_Å": {"Cu–Cu": 2.52, "Ba–Cu": 3.37}, "neighbours": {"Ba": "12 Cu at 3.37 Å", "Cu": "3 Cu at 2.52 Å and 6 Ba at 3.37 Å"}, "lowest_mixture_of_other_formulas": [{"formula": "BaCu3", "space_group": "R-3m", "share_of_atoms": 0.667, "formation_energy_eV_per_atom": -0.028, "structure_is_from": "Alexandria"}, {"formula": "BaCu", "space_group": "P6_3/mmc", "share_of_atoms": 0.333, "formation_energy_eV_per_atom": -0.039, "structure_is_from": "the Materials Project"}], "energy_above_that_mixture_meV_per_atom": 42}, "structure": {"cell": {"a": 4.357, "c": 4.479}, "sites": [["Ba", "1a", 0, 0, 0], ["Cu", "2d", "1/3", "2/3", 0.5]], "relaxed_in": "r²SCAN", "before_relaxation": {"source": "a calculated one, made by putting other elements into a structure from the Materials Project or the Crystallography Open Database and relaxing it with the learned potential PET-OMat", "space_group": "P6/mmm", "cell": {"a": 4.437, "c": 4.358}, "sites": [["Ba", "1a", 0, 0, 0], ["Cu", "2d", "1/3", "2/3", 0.5]]}}, "notes_on_the_results": {"notes": ["The relaxed crystal is itself among the listed phases, one built by analogy with a form of BaAu₂.", "No lower state came from starting with parallel spins."]}, "run_times": {"relaxation_and_ground_state": ["The learned potential PET-MAD, first guess at the structure, which DFT may not use (3 atoms): 13 s on 4 vCPUs (AMD EPYC).", "r²SCAN single point, 4 runs (3 atoms): from 5 s (8×8×8 k-mesh, light settings) to 9 s (8×8×8 k-mesh, spin-polarised, light settings) on 4 vCPUs (AMD EPYC), summing to 29 s.", "r²SCAN relaxation (3 atoms, 9×9×9 k-mesh, 5 steps): 9 s on 4 vCPUs (AMD EPYC).", "r²SCAN relaxation (3 atoms, 15×15×15 k-mesh, 5 steps): 8 s on 16 vCPUs (AMD EPYC).", "r²SCAN single point with band energies (3 atoms, 9×9×9 k-mesh, bands at 236 k-points): 7 s on 4 vCPUs (AMD EPYC).", "Together these used 6.0 vCPU-minutes."]}}